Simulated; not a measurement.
{"material": "amorphous Sm₀.₈Zr₀.₂O₁.₁₆N₀.₂₉ on 4H-SiC", "family": "amorphous insulators on GaN and silicon carbide", "design": {"channel": "4H-SiC", "host": "Sm", "guest": "Zr", "share": 0.2, "nitrogen": 0.2}, "what": "one periodic stack of amorphous Sm₀.₈Zr₀.₂O₁.₁₆N₀.₂₉ and 4H-SiC(0001), with two interfaces", "formula": "Sm28Zr7C120H24N12O50Si120", "method": "Quenched from the melt with the learned potential PET-MAD, and partly relaxed in r²SCAN (our DFT code) with the channel's inner planes held. The barriers use this stack's line-up, HSE06 edges for the channel, and dielectric-dependent PBE0 edges for the vibrating glass. The channel is two mirrored halves, whose backs are capped with hydrogen and face each other across a gap.", "check_against_measurements": {"summary": "Barriers for holes were compared with 18 photoemission values from three groups, mostly of simple oxides on GaN. A change of insulator within one group's values was 0.63 eV off, against 1.03 eV for predicting no change, but among the metal oxides alone it was hardly better than predicting no change. Barriers for electrons failed the same check (1.6 eV off, no better than no change), and oxynitrides, the interface's own dipole and the other properties are unchecked.", "properties": {"barrier for holes": {"bar": "missed, with an error in a change of 0.63 eV, where 0.5 was allowed and predicting no change gives 1.03", "least_change_taken_as_resolved": "0.65 eV"}}, "failed": {"barrier for electrons": "an error in a change of 1.63 eV, against a bar of 0.50 and 1.60 for predicting no change"}}, "known_limit": "Against 12 measured cases on GaN and SiC, ten of this method's conduction edges were within about 0.8 eV, as often high as low. MgO's was about 3 eV too low, and that of an oxide of Al and Ti 1.5 eV too high. So a change in the barrier for electrons between insulators was no better than predicting none. Where our DFT code holds a lanthanide's 4f shell in the core, it uses pslibrary's PAW files with an added f projector. That projector was set by agreement with VASP, so a repeat in VASP isn't wholly independent.", "caveats": ["The learned potential treated Sm as Y. DFT has Sm with its 4f shell in the core, so the edges leave out any 4f levels.", "By our own rule, a cell is partly crystallised if its cations' strongest Bragg peak is over half a perfect crystal's. Glassy ones have 0.15 to 0.4 of it, and some lie between.", "The hybrid's gaps of these glasses can miss those of real films by about 2 eV either way. Silica's is 9.9 eV against a measured 8.9 (Afanas'ev and Stesmans, 2000), and MgO's barriers on GaN are 2.3 eV for holes and 0.1 for electrons, against a measured 1.2 and 2.8 (Supardan and colleagues, 2019)."], "quench_ps": 13.8, "partly_crystallised": false, "strongest_bragg_peak_of_the_cations": 0.337, "barriers_ev": {"electrons": 0.223, "holes": 0.715}, "r2scan_gap_at_one_k_point_ev": 1.284, "largest_force_left_ev_angstrom": 0.269, "structure_from_learned_potential": {"lattice_angstrom": [[9.228, 5.328, 0.0], [-9.228, 5.328, 0.0], [0.0, 0.0, 44.468]], "sites_fractional": [["Si", 0.0025, 0.5091, 0.6177], ["Si", 0.1657, 0.8416, 0.6172], ["Si", 0.9999, 0.0028, 0.617], ["Si", 0.171, 0.3381, 0.6172], ["Si", 0.339, 0.6686, 0.6161], ["Si", 0.3314, 0.1696, 0.6165], ["Si", 0.5009, 0.5053, 0.6149], ["Si", 0.6662, 0.8363, 0.6158], ["Si", 0.4963, 0.9996, 0.6182], ["Si", 0.6657, 0.3376, 0.6169], ["Si", 0.8344, 0.6751, 0.6164], ["Si", 0.8325, 0.1698, 0.6177], ["C", 0.1706, 0.6735, 0.6039], ["C", 0.3333, 0.0035, 0.6028], ["C", 0.1656, 0.1697, 0.6024], ["C", 0.3334, 0.5024, 0.6013], ["C", 0.5006, 0.8368, 0.6023], ["C", 0.4994, 0.3361, 0.6024], ["C", 0.6673, 0.6712, 0.6015], ["C", 0.8335, 0.0039, 0.6029], ["C", 0.665, 0.1683, 0.6037], ["C", 0.8342, 0.5047, 0.6031], ["C", 0.0012, 0.8383, 0.6019], ["C", 0.001, 0.3383, 0.6041], ["Si", 0.1673, 0.668, 0.5603], ["Si", 0.3333, 0.0004, 0.56], ["Si", 0.1663, 0.1671, 0.5599], ["Si", 0.333, 0.5002, 0.5593], ["Si", 0.5, 0.834, 0.5597], ["Si", 0.4998, 0.3335, 0.5597], ["Si", 0.6669, 0.6675, 0.5593], ["Si", 0.8334, 0.0008, 0.56], ["Si", 0.6662, 0.1667, 0.5604], ["Si", 0.8335, 0.5006, 0.5601], ["Si", 0.0005, 0.8343, 0.5596], ["Si", 1.0, 0.3341, 0.5605], ["C", 0.1667, 0.5, 0.5456], ["C", 0.3333, 0.8333, 0.5456], ["C", 0.1667, 1.0, 0.5456], ["C", 0.3333, 0.3333, 0.5456], ["C", 0.5, 0.6667, 0.5456], ["C", 0.5, 0.1667, 0.5456], ["C", 0.6667, 0.5, 0.5456], ["C", 0.8333, 0.8333, 0.5456], ["C", 0.6667, 1.0, 0.5456], ["C", 0.8333, 0.3333, 0.5456], ["C", 0.0, 0.6667, 0.5456], ["C", 0.0, 0.1667, 0.5456], ["Si", 0.1667, 0.5, 0.503], ["Si", 0.3333, 0.8333, 0.503], ["Si", 0.1667, 1.0, 0.503], ["Si", 0.3333, 0.3333, 0.503], ["Si", 0.5, 0.6667, 0.503], ["Si", 0.5, 0.1667, 0.503], ["Si", 0.6667, 0.5, 0.503], ["Si", 0.8333, 0.8333, 0.503], ["Si", 0.6667, 1.0, 0.503], ["Si", 0.8333, 0.3333, 0.503], ["Si", 0.0, 0.6667, 0.503], ["Si", 0.0, 0.1667, 0.503], ["C", 0.1667, 0.6667, 0.4888], ["C", 0.3333, 0.0, 0.4888], ["C", 0.1667, 0.1667, 0.4888], ["C", 0.3333, 0.5, 0.4888], ["C", 0.5, 0.8333, 0.4888], ["C", 0.5, 0.3333, 0.4888], ["C", 0.6667, 0.6667, 0.4888], ["C", 0.8333, 0.0, 0.4888], ["C", 0.6667, 0.1667, 0.4888], ["C", 0.8333, 0.5, 0.4888], ["C", 0.0, 0.8333, 0.4888], ["C", 0.0, 0.3333, 0.4888], ["Si", 0.1667, 0.6667, 0.4464], ["Si", 0.3333, 0.0, 0.4464], ["Si", 0.1667, 0.1667, 0.4464], ["Si", 0.3333, 0.5, 0.4464], ["Si", 0.5, 0.8333, 0.4464], ["Si", 0.5, 0.3333, 0.4464], ["Si", 0.6667, 0.6667, 0.4464], ["Si", 0.8333, 0.0, 0.4464], ["Si", 0.6667, 0.1667, 0.4464], ["Si", 0.8333, 0.5, 0.4464], ["Si", 0.0, 0.8333, 0.4464], ["Si", 0.0, 0.3333, 0.4464], ["C", 1.0, 0.5, 0.4324], ["C", 0.1667, 0.8333, 0.4324], ["C", 0.0, 0.0, 0.4324], ["C", 0.1667, 0.3333, 0.4324], ["C", 0.3333, 0.6667, 0.4324], ["C", 0.3333, 0.1667, 0.4324], ["C", 0.5, 0.5, 0.4324], ["C", 0.6667, 0.8333, 0.4324], ["C", 0.5, 1.0, 0.4324], ["C", 0.6667, 0.3333, 0.4324], ["C", 0.8333, 0.6667, 0.4324], ["C", 0.8333, 0.1667, 0.4324], ["Si", 1.0, 0.5, 0.3898], ["Si", 0.1667, 0.8333, 0.3898], ["Si", 0.0, 0.0, 0.3898], ["Si", 0.1667, 0.3333, 0.3898], ["Si", 0.3333, 0.6667, 0.3898], ["Si", 0.3333, 0.1667, 0.3898], ["Si", 0.5, 0.5, 0.3898], ["Si", 0.6667, 0.8333, 0.3898], ["Si", 0.5, 1.0, 0.3898], ["Si", 0.6667, 0.3333, 0.3898], ["Si", 0.8333, 0.6667, 0.3898], ["Si", 0.8333, 0.1667, 0.3898], ["C", 0.1667, 0.6667, 0.3756], ["C", 0.3333, 0.0, 0.3756], ["C", 0.1667, 0.1667, 0.3756], ["C", 0.3333, 0.5, 0.3756], ["C", 0.5, 0.8333, 0.3756], ["C", 0.5, 0.3333, 0.3756], ["C", 0.6667, 0.6667, 0.3756], ["C", 0.8333, 0.0, 0.3756], ["C", 0.6667, 0.1667, 0.3756], ["C", 0.8333, 0.5, 0.3756], ["C", 0.0, 0.8333, 0.3756], ["C", 0.0, 0.3333, 0.3756], ["H", 0.1667, 0.6667, 0.3515], ["H", 0.3333, 0.0, 0.3515], ["H", 0.1667, 0.1667, 0.3515], ["H", 0.3333, 0.5, 0.3515], ["H", 0.5, 0.8333, 0.3515], ["H", 0.5, 0.3333, 0.3515], ["H", 0.6667, 0.6667, 0.3515], ["H", 0.8333, 0.0, 0.3515], ["H", 0.6667, 0.1667, 0.3515], ["H", 0.8333, 0.5, 0.3515], ["H", 0.0, 0.8333, 0.3515], ["H", 0.0, 0.3333, 0.3515], ["Si", 0.0037, 0.5059, 0.9991], ["Si", 0.1661, 0.8329, 0.9983], ["Si", 0.0037, 0.998, 0.9986], ["Si", 0.1606, 0.3275, 0.9994], ["Si", 0.3332, 0.6706, 0.9966], ["Si", 0.3362, 0.1689, 0.9957], ["Si", 0.504, 0.5008, 0.9991], ["Si", 0.6675, 0.8353, 0.0004], ["Si", 0.4979, 0.9983, 0.0049], ["Si", 0.6792, 0.3252, 0.9995], ["Si", 0.8316, 0.6645, 0.9986], ["Si", 0.8312, 0.1638, 0.0084], ["C", 0.169, 0.6684, 0.0138], ["C", 0.332, 0.0011, 0.0134], ["C", 0.168, 0.1657, 0.0132], ["C", 0.3317, 0.4984, 0.012], ["C", 0.4998, 0.8319, 0.0144], ["C", 0.5073, 0.3328, 0.0121], ["C", 0.6668, 0.6682, 0.0141], ["C", 0.837, 0.9992, 0.0147], ["C", 0.6645, 0.1601, 0.0177], ["C", 0.836, 0.5001, 0.0138], ["C", 0.9995, 0.8314, 0.0137], ["C", 0.9977, 0.3342, 0.0144], ["Si", 0.1669, 0.6672, 0.056], ["Si", 0.3326, 0.0004, 0.0565], ["Si", 0.1679, 0.1666, 0.0558], ["Si", 0.3331, 0.4997, 0.0554], ["Si", 0.4991, 0.8321, 0.057], ["Si", 0.5012, 0.3334, 0.0553], ["Si", 0.6665, 0.6664, 0.0563], ["Si", 0.8343, 0.999, 0.0576], ["Si", 0.6656, 0.166, 0.0591], ["Si", 0.8339, 0.501, 0.0561], ["Si", 0.0001, 0.8327, 0.056], ["Si", 0.0004, 0.3345, 0.0575], ["C", 0.1667, 0.5, 0.0707], ["C", 0.3333, 0.8333, 0.0707], ["C", 0.1667, 1.0, 0.0707], ["C", 0.3333, 0.3333, 0.0707], ["C", 0.5, 0.6667, 0.0707], ["C", 0.5, 0.1667, 0.0707], ["C", 0.6667, 0.5, 0.0707], ["C", 0.8333, 0.8333, 0.0707], ["C", 0.6667, 1.0, 0.0707], ["C", 0.8333, 0.3333, 0.0707], ["C", 0.0, 0.6667, 0.0707], ["C", 0.0, 0.1667, 0.0707], ["Si", 0.1667, 0.5, 0.1132], ["Si", 0.3333, 0.8333, 0.1132], ["Si", 0.1667, 1.0, 0.1132], ["Si", 0.3333, 0.3333, 0.1132], ["Si", 0.5, 0.6667, 0.1132], ["Si", 0.5, 0.1667, 0.1132], ["Si", 0.6667, 0.5, 0.1132], ["Si", 0.8333, 0.8333, 0.1132], ["Si", 0.6667, 1.0, 0.1132], ["Si", 0.8333, 0.3333, 0.1132], ["Si", 0.0, 0.6667, 0.1132], ["Si", 0.0, 0.1667, 0.1132], ["C", 0.1667, 0.6667, 0.1274], ["C", 0.3333, 0.0, 0.1274], ["C", 0.1667, 0.1667, 0.1274], ["C", 0.3333, 0.5, 0.1274], ["C", 0.5, 0.8333, 0.1274], ["C", 0.5, 0.3333, 0.1274], ["C", 0.6667, 0.6667, 0.1274], ["C", 0.8333, 0.0, 0.1274], ["C", 0.6667, 0.1667, 0.1274], ["C", 0.8333, 0.5, 0.1274], ["C", 0.0, 0.8333, 0.1274], ["C", 0.0, 0.3333, 0.1274], ["Si", 0.1667, 0.6667, 0.1699], ["Si", 0.3333, 0.0, 0.1699], ["Si", 0.1667, 0.1667, 0.1699], ["Si", 0.3333, 0.5, 0.1699], ["Si", 0.5, 0.8333, 0.1699], ["Si", 0.5, 0.3333, 0.1699], ["Si", 0.6667, 0.6667, 0.1699], ["Si", 0.8333, 0.0, 0.1699], ["Si", 0.6667, 0.1667, 0.1699], ["Si", 0.8333, 0.5, 0.1699], ["Si", 0.0, 0.8333, 0.1699], ["Si", 0.0, 0.3333, 0.1699], ["C", 1.0, 0.5, 0.1839], ["C", 0.1667, 0.8333, 0.1839], ["C", 0.0, 0.0, 0.1839], ["C", 0.1667, 0.3333, 0.1839], ["C", 0.3333, 0.6667, 0.1839], ["C", 0.3333, 0.1667, 0.1839], ["C", 0.5, 0.5, 0.1839], ["C", 0.6667, 0.8333, 0.1839], ["C", 0.5, 1.0, 0.1839], ["C", 0.6667, 0.3333, 0.1839], ["C", 0.8333, 0.6667, 0.1839], ["C", 0.8333, 0.1667, 0.1839], ["Si", 1.0, 0.5, 0.2265], ["Si", 0.1667, 0.8333, 0.2265], ["Si", 0.0, 0.0, 0.2265], ["Si", 0.1667, 0.3333, 0.2265], ["Si", 0.3333, 0.6667, 0.2265], ["Si", 0.3333, 0.1667, 0.2265], ["Si", 0.5, 0.5, 0.2265], ["Si", 0.6667, 0.8333, 0.2265], ["Si", 0.5, 1.0, 0.2265], ["Si", 0.6667, 0.3333, 0.2265], ["Si", 0.8333, 0.6667, 0.2265], ["Si", 0.8333, 0.1667, 0.2265], ["C", 0.1667, 0.6667, 0.2407], ["C", 0.3333, 0.0, 0.2407], ["C", 0.1667, 0.1667, 0.2407], ["C", 0.3333, 0.5, 0.2407], ["C", 0.5, 0.8333, 0.2407], ["C", 0.5, 0.3333, 0.2407], ["C", 0.6667, 0.6667, 0.2407], ["C", 0.8333, 0.0, 0.2407], ["C", 0.6667, 0.1667, 0.2407], ["C", 0.8333, 0.5, 0.2407], ["C", 0.0, 0.8333, 0.2407], ["C", 0.0, 0.3333, 0.2407], ["H", 0.1667, 0.6667, 0.2647], ["H", 0.3333, 0.0, 0.2647], ["H", 0.1667, 0.1667, 0.2647], ["H", 0.3333, 0.5, 0.2647], ["H", 0.5, 0.8333, 0.2647], ["H", 0.5, 0.3333, 0.2647], ["H", 0.6667, 0.6667, 0.2647], ["H", 0.8333, 0.0, 0.2647], ["H", 0.6667, 0.1667, 0.2647], ["H", 0.8333, 0.5, 0.2647], ["H", 0.0, 0.8333, 0.2647], ["H", 0.0, 0.3333, 0.2647], ["Sm", 0.0158, 0.3478, 0.6823], ["O", 0.3007, 0.0805, 0.8827], ["O", 0.281, 0.3158, 0.9024], ["Sm", 0.6671, 0.4416, 0.8089], ["O", 0.4111, 0.1771, 0.7096], ["O", 0.6768, 0.8587, 0.9645], ["Zr", 0.2734, 0.5923, 0.7455], ["N", 0.0514, 0.1554, 0.7089], ["Sm", 0.6223, 0.5922, 0.7466], ["Sm", 0.5217, 0.8871, 0.9331], ["O", 0.997, 0.9982, 0.6538], ["N", 0.3418, 0.6886, 0.9588], ["O", 0.1036, 0.6528, 0.7732], ["N", 0.5243, 0.035, 0.7683], ["Sm", 0.3146, 0.4785, 0.9377], ["O", 0.8188, 0.6608, 0.9625], ["Sm", 0.4118, 0.3014, 0.8658], ["O", 0.3559, 0.6678, 0.6536], ["Zr", 0.5847, 0.9135, 0.7434], ["Zr", 0.9999, 0.0481, 0.8176], ["Sm", 0.5556, 0.3385, 0.9406], ["O", 0.1768, 0.2202, 0.8388], ["N", 0.8581, 0.2086, 0.8488], ["O", 0.4808, 0.37, 0.7747], ["Sm", 0.3737, 0.1237, 0.7571], ["O", 0.4063, 0.7907, 0.7166], ["N", 0.1347, 0.4001, 0.7671], ["O", 0.051, 0.893, 0.8126], ["Sm", 0.992, 0.7691, 0.8567], ["Sm", 0.0831, 0.3174, 0.8752], ["O", 0.4844, 0.9894, 0.655], ["O", 0.8203, 0.3507, 0.7047], ["O", 0.1634, 0.9354, 0.7342], ["Sm", 0.0034, 0.7892, 0.7661], ["N", 0.8586, 0.0444, 0.7837], ["O", 0.1631, 0.8531, 0.6549], ["O", 0.171, 0.7298, 0.8483], ["O", 0.6614, 0.3406, 0.654], ["Sm", 0.3326, 0.6746, 0.8632], ["O", 0.0138, 0.5264, 0.6552], ["O", 0.4974, 0.5146, 0.6515], ["N", 0.3385, 0.1736, 0.9582], ["O", 0.8327, 0.1689, 0.6553], ["Zr", 0.5342, 0.6769, 0.6851], ["O", 0.8549, 0.5305, 0.8466], ["Sm", 0.7972, 0.5328, 0.6847], ["Sm", 0.8998, 0.2834, 0.94], ["O", 0.1664, 0.8352, 0.9623], ["O", 0.755, 0.672, 0.7898], ["Sm", 0.9217, 0.4576, 0.7466], ["O", 0.9254, 0.4014, 0.9008], ["Zr", 0.0328, 0.1828, 0.7539], ["Sm", 0.4359, 0.0052, 0.8646], ["O", 0.5398, 0.8696, 0.8435], ["Sm", 0.2988, 0.3875, 0.8017], ["Sm", 0.0348, 0.5214, 0.8158], ["Zr", 0.7509, 0.3225, 0.8704], ["O", 0.1845, 0.347, 0.6541], ["O", 0.6377, 0.0974, 0.8958], ["O", 0.3667, 0.5185, 0.7157], ["O", 0.509, 0.5033, 0.9621], ["N", 0.8204, 0.3773, 0.7902], ["O", 0.8367, 0.6896, 0.6525], ["O", 0.2156, 0.5343, 0.9011], ["O", 0.9943, 0.9912, 0.9623], ["O", 0.129, 0.3188, 0.9632], ["Sm", 0.6038, 0.1643, 0.6871], ["O", 0.1704, 0.1542, 0.7794], ["N", 0.9402, 0.1077, 0.9057], ["O", 0.6617, 0.8328, 0.6531], ["O", 0.6103, 0.3754, 0.8941], ["O", 0.5922, 0.5065, 0.7013], ["O", 0.3491, 0.8322, 0.9009], ["Sm", 0.14, 0.6838, 0.9274], ["O", 0.7042, 0.0634, 0.7135], ["N", 0.6788, 0.7932, 0.7172], ["O", 0.8386, 0.8954, 0.8464], ["Sm", 0.2408, 0.735, 0.6806], ["O", 0.3219, 0.1686, 0.6533], ["Zr", 0.7701, 0.0156, 0.8767], ["Sm", 0.8256, 0.8251, 0.9319], ["Sm", 0.8276, 0.9873, 0.6859], ["O", 0.0064, 0.8215, 0.9046], ["O", 0.013, 0.5039, 0.9626], ["Sm", 0.6313, 0.7524, 0.8159], ["O", 0.4991, 0.5203, 0.8332], ["O", 0.8515, 0.6139, 0.7346], ["O", 0.2005, 0.4832, 0.8353], ["O", 0.6456, 0.8253, 0.9043], ["O", 0.1202, 0.5548, 0.7128], ["N", 0.5723, 0.2292, 0.8394], ["Sm", 0.1669, 0.0805, 0.9219], ["Sm", 0.7107, 0.1495, 0.8039], ["N", 0.706, 0.2845, 0.9637], ["Sm", 0.3732, 0.3459, 0.6853], ["Sm", 0.1609, 0.0173, 0.6879], ["O", 0.4744, 0.6837, 0.7726]]}, "structure_after_r2scan": {"lattice_angstrom": [[9.228, 5.328, 0.0], [-9.228, 5.328, 0.0], [0.0, 0.0, 44.468]], "sites_fractional": [["Si", 0.0021, 0.5064, 0.617], ["Si", 0.1633, 0.8377, 0.6155], ["Si", 0.9997, 0.001, 0.6155], ["Si", 0.1718, 0.334, 0.6158], ["Si", 0.3372, 0.665, 0.6157], ["Si", 0.3319, 0.166, 0.6151], ["Si", 0.4999, 0.503, 0.6142], ["Si", 0.6638, 0.8325, 0.6153], ["Si", 0.4928, 0.9941, 0.617], ["Si", 0.6645, 0.3353, 0.6163], ["Si", 0.8333, 0.6746, 0.6155], ["Si", 0.8303, 0.166, 0.6172], ["C", 0.1696, 0.6705, 0.6031], ["C", 0.3319, 1.0, 0.6016], ["C", 0.1661, 0.1667, 0.6013], ["C", 0.3328, 0.5001, 0.6007], ["C", 0.499, 0.8331, 0.6016], ["C", 0.499, 0.3345, 0.6018], ["C", 0.6658, 0.6688, 0.6009], ["C", 0.8317, 0.0009, 0.6025], ["C", 0.6632, 0.1654, 0.6034], ["C", 0.8336, 0.5032, 0.6029], ["C", 0.9996, 0.8361, 0.6008], ["C", 0.0003, 0.3351, 0.604], ["Si", 0.1674, 0.6674, 0.56], ["Si", 0.3331, 0.9998, 0.5595], ["Si", 0.1665, 0.1665, 0.5594], ["Si", 0.3331, 0.5, 0.559], ["Si", 0.4997, 0.8332, 0.5595], ["Si", 0.4998, 0.3334, 0.5595], ["Si", 0.6665, 0.6671, 0.5592], ["Si", 0.8329, 0.0001, 0.5598], ["Si", 0.6657, 0.166, 0.5603], ["Si", 0.8334, 0.5005, 0.5601], ["Si", 0.0001, 0.834, 0.5591], ["Si", 0.9999, 0.3335, 0.5604], ["C", 0.1667, 0.5, 0.5456], ["C", 0.3333, 0.8333, 0.5456], ["C", 0.1667, 1.0, 0.5456], ["C", 0.3333, 0.3333, 0.5456], ["C", 0.5, 0.6667, 0.5456], ["C", 0.5, 0.1667, 0.5456], ["C", 0.6667, 0.5, 0.5456], ["C", 0.8333, 0.8333, 0.5456], ["C", 0.6667, 1.0, 0.5456], ["C", 0.8333, 0.3333, 0.5456], ["C", 0.0, 0.6667, 0.5456], ["C", 0.0, 0.1667, 0.5456], ["Si", 0.1667, 0.5, 0.503], ["Si", 0.3333, 0.8333, 0.503], ["Si", 0.1667, 1.0, 0.503], ["Si", 0.3333, 0.3333, 0.503], ["Si", 0.5, 0.6667, 0.503], ["Si", 0.5, 0.1667, 0.503], ["Si", 0.6667, 0.5, 0.503], ["Si", 0.8333, 0.8333, 0.503], ["Si", 0.6667, 1.0, 0.503], ["Si", 0.8333, 0.3333, 0.503], ["Si", 0.0, 0.6667, 0.503], ["Si", 0.0, 0.1667, 0.503], ["C", 0.1667, 0.6667, 0.4888], ["C", 0.3333, 0.0, 0.4888], ["C", 0.1667, 0.1667, 0.4888], ["C", 0.3333, 0.5, 0.4888], ["C", 0.5, 0.8333, 0.4888], ["C", 0.5, 0.3333, 0.4888], ["C", 0.6667, 0.6667, 0.4888], ["C", 0.8333, 0.0, 0.4888], ["C", 0.6667, 0.1667, 0.4888], ["C", 0.8333, 0.5, 0.4888], ["C", 0.0, 0.8333, 0.4888], ["C", 0.0, 0.3333, 0.4888], ["Si", 0.1667, 0.6667, 0.4464], ["Si", 0.3333, 0.0, 0.4464], ["Si", 0.1667, 0.1667, 0.4464], ["Si", 0.3333, 0.5, 0.4464], ["Si", 0.5, 0.8333, 0.4464], ["Si", 0.5, 0.3333, 0.4464], ["Si", 0.6667, 0.6667, 0.4464], ["Si", 0.8333, 0.0, 0.4464], ["Si", 0.6667, 0.1667, 0.4464], ["Si", 0.8333, 0.5, 0.4464], ["Si", 0.0, 0.8333, 0.4464], ["Si", 0.0, 0.3333, 0.4464], ["C", 1.0, 0.5, 0.4324], ["C", 0.1667, 0.8333, 0.4324], ["C", 0.0, 0.0, 0.4324], ["C", 0.1667, 0.3333, 0.4324], ["C", 0.3333, 0.6667, 0.4324], ["C", 0.3333, 0.1667, 0.4324], ["C", 0.5, 0.5, 0.4324], ["C", 0.6667, 0.8333, 0.4324], ["C", 0.5, 1.0, 0.4324], ["C", 0.6667, 0.3333, 0.4324], ["C", 0.8333, 0.6667, 0.4324], ["C", 0.8333, 0.1667, 0.4324], ["Si", 1.0, 0.5, 0.3898], ["Si", 0.1667, 0.8333, 0.3898], ["Si", 0.0, 0.0, 0.3898], ["Si", 0.1667, 0.3333, 0.3898], ["Si", 0.3333, 0.6667, 0.3898], ["Si", 0.3333, 0.1667, 0.3898], ["Si", 0.5, 0.5, 0.3898], ["Si", 0.6667, 0.8333, 0.3898], ["Si", 0.5, 1.0, 0.3898], ["Si", 0.6667, 0.3333, 0.3898], ["Si", 0.8333, 0.6667, 0.3898], ["Si", 0.8333, 0.1667, 0.3898], ["C", 0.1667, 0.6667, 0.3756], ["C", 0.3333, 0.0, 0.3756], ["C", 0.1667, 0.1667, 0.3756], ["C", 0.3333, 0.5, 0.3756], ["C", 0.5, 0.8333, 0.3756], ["C", 0.5, 0.3333, 0.3756], ["C", 0.6667, 0.6667, 0.3756], ["C", 0.8333, 0.0, 0.3756], ["C", 0.6667, 0.1667, 0.3756], ["C", 0.8333, 0.5, 0.3756], ["C", 0.0, 0.8333, 0.3756], ["C", 0.0, 0.3333, 0.3756], ["H", 0.1667, 0.6667, 0.3515], ["H", 0.3333, 0.0, 0.3515], ["H", 0.1667, 0.1667, 0.3515], ["H", 0.3333, 0.5, 0.3515], ["H", 0.5, 0.8333, 0.3515], ["H", 0.5, 0.3333, 0.3515], ["H", 0.6667, 0.6667, 0.3515], ["H", 0.8333, 0.0, 0.3515], ["H", 0.6667, 0.1667, 0.3515], ["H", 0.8333, 0.5, 0.3515], ["H", 0.0, 0.8333, 0.3515], ["H", 0.0, 0.3333, 0.3515], ["Si", 0.0034, 0.5006, 0.9988], ["Si", 0.165, 0.833, 0.9973], ["Si", 0.9984, 0.9966, 0.9986], ["Si", 0.1548, 0.3219, 0.9999], ["Si", 0.3315, 0.6698, 0.9961], ["Si", 0.3403, 0.1691, 0.9959], ["Si", 0.5084, 0.5026, 0.9997], ["Si", 0.6697, 0.8366, 0.9999], ["Si", 0.4958, 0.9974, 0.0095], ["Si", 0.6778, 0.3169, 0.0046], ["Si", 0.8313, 0.6602, 0.9989], ["Si", 0.814, 0.1719, 0.003], ["C", 0.1673, 0.668, 0.013], ["C", 0.3297, 0.9994, 0.0135], ["C", 0.1681, 0.1629, 0.0128], ["C", 0.3313, 0.496, 0.0112], ["C", 0.4994, 0.8307, 0.0138], ["C", 0.5086, 0.3325, 0.0127], ["C", 0.6691, 0.6696, 0.0142], ["C", 0.8332, 0.0057, 0.0129], ["C", 0.6562, 0.1548, 0.0222], ["C", 0.8357, 0.4964, 0.0142], ["C", 0.9974, 0.8297, 0.0133], ["C", 0.9942, 0.3313, 0.0145], ["Si", 0.1663, 0.6666, 0.0555], ["Si", 0.3317, 0.0, 0.0569], ["Si", 0.1674, 0.1659, 0.0556], ["Si", 0.3324, 0.4992, 0.0551], ["Si", 0.4996, 0.8322, 0.0572], ["Si", 0.5016, 0.3334, 0.056], ["Si", 0.6677, 0.6675, 0.0564], ["Si", 0.8341, 0.002, 0.0561], ["Si", 0.6659, 0.1654, 0.0616], ["Si", 0.8343, 0.5006, 0.0566], ["Si", 0.9994, 0.8321, 0.0557], ["Si", 0.9991, 0.3327, 0.0567], ["C", 0.1667, 0.5, 0.0707], ["C", 0.3333, 0.8333, 0.0707], ["C", 0.1667, 1.0, 0.0707], ["C", 0.3333, 0.3333, 0.0707], ["C", 0.5, 0.6667, 0.0707], ["C", 0.5, 0.1667, 0.0707], ["C", 0.6667, 0.5, 0.0707], ["C", 0.8333, 0.8333, 0.0707], ["C", 0.6667, 1.0, 0.0707], ["C", 0.8333, 0.3333, 0.0707], ["C", 0.0, 0.6667, 0.0707], ["C", 0.0, 0.1667, 0.0707], ["Si", 0.1667, 0.5, 0.1132], ["Si", 0.3333, 0.8333, 0.1132], ["Si", 0.1667, 1.0, 0.1132], ["Si", 0.3333, 0.3333, 0.1132], ["Si", 0.5, 0.6667, 0.1132], ["Si", 0.5, 0.1667, 0.1132], ["Si", 0.6667, 0.5, 0.1132], ["Si", 0.8333, 0.8333, 0.1132], ["Si", 0.6667, 1.0, 0.1132], ["Si", 0.8333, 0.3333, 0.1132], ["Si", 0.0, 0.6667, 0.1132], ["Si", 0.0, 0.1667, 0.1132], ["C", 0.1667, 0.6667, 0.1274], ["C", 0.3333, 0.0, 0.1274], ["C", 0.1667, 0.1667, 0.1274], ["C", 0.3333, 0.5, 0.1274], ["C", 0.5, 0.8333, 0.1274], ["C", 0.5, 0.3333, 0.1274], ["C", 0.6667, 0.6667, 0.1274], ["C", 0.8333, 0.0, 0.1274], ["C", 0.6667, 0.1667, 0.1274], ["C", 0.8333, 0.5, 0.1274], ["C", 0.0, 0.8333, 0.1274], ["C", 0.0, 0.3333, 0.1274], ["Si", 0.1667, 0.6667, 0.1699], ["Si", 0.3333, 0.0, 0.1699], ["Si", 0.1667, 0.1667, 0.1699], ["Si", 0.3333, 0.5, 0.1699], ["Si", 0.5, 0.8333, 0.1699], ["Si", 0.5, 0.3333, 0.1699], ["Si", 0.6667, 0.6667, 0.1699], ["Si", 0.8333, 0.0, 0.1699], ["Si", 0.6667, 0.1667, 0.1699], ["Si", 0.8333, 0.5, 0.1699], ["Si", 0.0, 0.8333, 0.1699], ["Si", 0.0, 0.3333, 0.1699], ["C", 1.0, 0.5, 0.1839], ["C", 0.1667, 0.8333, 0.1839], ["C", 0.0, 0.0, 0.1839], ["C", 0.1667, 0.3333, 0.1839], ["C", 0.3333, 0.6667, 0.1839], ["C", 0.3333, 0.1667, 0.1839], ["C", 0.5, 0.5, 0.1839], ["C", 0.6667, 0.8333, 0.1839], ["C", 0.5, 1.0, 0.1839], ["C", 0.6667, 0.3333, 0.1839], ["C", 0.8333, 0.6667, 0.1839], ["C", 0.8333, 0.1667, 0.1839], ["Si", 1.0, 0.5, 0.2265], ["Si", 0.1667, 0.8333, 0.2265], ["Si", 0.0, 0.0, 0.2265], ["Si", 0.1667, 0.3333, 0.2265], ["Si", 0.3333, 0.6667, 0.2265], ["Si", 0.3333, 0.1667, 0.2265], ["Si", 0.5, 0.5, 0.2265], ["Si", 0.6667, 0.8333, 0.2265], ["Si", 0.5, 1.0, 0.2265], ["Si", 0.6667, 0.3333, 0.2265], ["Si", 0.8333, 0.6667, 0.2265], ["Si", 0.8333, 0.1667, 0.2265], ["C", 0.1667, 0.6667, 0.2407], ["C", 0.3333, 0.0, 0.2407], ["C", 0.1667, 0.1667, 0.2407], ["C", 0.3333, 0.5, 0.2407], ["C", 0.5, 0.8333, 0.2407], ["C", 0.5, 0.3333, 0.2407], ["C", 0.6667, 0.6667, 0.2407], ["C", 0.8333, 0.0, 0.2407], ["C", 0.6667, 0.1667, 0.2407], ["C", 0.8333, 0.5, 0.2407], ["C", 0.0, 0.8333, 0.2407], ["C", 0.0, 0.3333, 0.2407], ["H", 0.1667, 0.6667, 0.2647], ["H", 0.3333, 0.0, 0.2647], ["H", 0.1667, 0.1667, 0.2647], ["H", 0.3333, 0.5, 0.2647], ["H", 0.5, 0.8333, 0.2647], ["H", 0.5, 0.3333, 0.2647], ["H", 0.6667, 0.6667, 0.2647], ["H", 0.8333, 0.0, 0.2647], ["H", 0.6667, 0.1667, 0.2647], ["H", 0.8333, 0.5, 0.2647], ["H", 0.0, 0.8333, 0.2647], ["H", 0.0, 0.3333, 0.2647], ["Sm", 0.0267, 0.3445, 0.682], ["O", 0.2856, 0.0577, 0.8792], ["O", 0.2844, 0.301, 0.9038], ["Sm", 0.6769, 0.4292, 0.8107], ["O", 0.4144, 0.1661, 0.7096], ["O", 0.6747, 0.8517, 0.9636], ["Zr", 0.2738, 0.5864, 0.7465], ["N", 0.0577, 0.149, 0.7101], ["Sm", 0.6264, 0.5791, 0.7465], ["Sm", 0.5229, 0.8969, 0.9332], ["O", 0.0002, 0.0021, 0.652], ["N", 0.3398, 0.6871, 0.9582], ["O", 0.1187, 0.6404, 0.7726], ["N", 0.5142, 0.0045, 0.7711], ["Sm", 0.3256, 0.4702, 0.9404], ["O", 0.8179, 0.6387, 0.9626], ["Sm", 0.4277, 0.2938, 0.8682], ["O", 0.3502, 0.6589, 0.653], ["Zr", 0.5866, 0.8987, 0.7441], ["Zr", 0.0124, 0.0355, 0.8184], ["Sm", 0.6032, 0.3523, 0.9455], ["O", 0.1856, 0.2089, 0.8379], ["N", 0.8677, 0.1951, 0.8501], ["O", 0.4892, 0.3563, 0.7746], ["Sm", 0.3756, 0.106, 0.7577], ["O", 0.4142, 0.7841, 0.7167], ["N", 0.1398, 0.3875, 0.7673], ["O", 0.0776, 0.8915, 0.8134], ["Sm", 0.9928, 0.7535, 0.8575], ["Sm", 0.0996, 0.3072, 0.8757], ["O", 0.4741, 0.9744, 0.6536], ["O", 0.823, 0.3399, 0.7031], ["O", 0.1724, 0.9061, 0.7298], ["Sm", 0.0162, 0.7801, 0.7661], ["N", 0.8612, 0.0194, 0.7847], ["O", 0.155, 0.8457, 0.6526], ["O", 0.1882, 0.725, 0.8462], ["O", 0.661, 0.3384, 0.6531], ["Sm", 0.379, 0.668, 0.8664], ["O", 0.0133, 0.523, 0.6542], ["O", 0.4987, 0.5132, 0.6507], ["N", 0.3693, 0.1824, 0.9584], ["O", 0.8269, 0.1625, 0.6547], ["Zr", 0.5302, 0.6687, 0.6846], ["O", 0.8637, 0.5118, 0.8481], ["Sm", 0.812, 0.5345, 0.6833], ["Sm", 0.9071, 0.2503, 0.9377], ["O", 0.1734, 0.8446, 0.9611], ["O", 0.7748, 0.6649, 0.7902], ["Sm", 0.92, 0.4356, 0.7467], ["O", 0.9421, 0.397, 0.9009], ["Zr", 0.0337, 0.168, 0.7548], ["Sm", 0.3868, 0.9615, 0.853], ["O", 0.5697, 0.8884, 0.8421], ["Sm", 0.3113, 0.3803, 0.8016], ["Sm", 0.049, 0.5082, 0.8172], ["Zr", 0.7583, 0.3004, 0.8728], ["O", 0.1902, 0.3377, 0.6523], ["O", 0.6869, 0.1132, 0.9027], ["O", 0.3653, 0.513, 0.7151], ["O", 0.5296, 0.5095, 0.9629], ["N", 0.8222, 0.3559, 0.7914], ["O", 0.835, 0.6953, 0.6513], ["O", 0.2323, 0.5292, 0.9017], ["O", 0.9911, 0.9833, 0.9623], ["O", 0.1271, 0.3046, 0.9633], ["Sm", 0.6044, 0.1541, 0.686], ["O", 0.1736, 0.1357, 0.7783], ["N", 0.9458, 0.0748, 0.9047], ["O", 0.6541, 0.8261, 0.6525], ["O", 0.6263, 0.3659, 0.8976], ["O", 0.5974, 0.5026, 0.6999], ["O", 0.3606, 0.8334, 0.897], ["Sm", 0.1343, 0.6661, 0.9266], ["O", 0.7077, 0.0576, 0.716], ["N", 0.6788, 0.783, 0.7168], ["O", 0.853, 0.8826, 0.8469], ["Sm", 0.2437, 0.7407, 0.6814], ["O", 0.3298, 0.1617, 0.6517], ["Zr", 0.7747, 0.0038, 0.8765], ["Sm", 0.8206, 0.8109, 0.9309], ["Sm", 0.8282, 0.9788, 0.6858], ["O", 0.0082, 0.7932, 0.9064], ["O", 0.005, 0.4912, 0.9623], ["Sm", 0.6513, 0.7547, 0.8142], ["O", 0.5143, 0.5234, 0.8351], ["O", 0.857, 0.6019, 0.7345], ["O", 0.2235, 0.4789, 0.8371], ["O", 0.6255, 0.8038, 0.9015], ["O", 0.1247, 0.5503, 0.7131], ["N", 0.5772, 0.2126, 0.8415], ["Sm", 0.1764, 0.0581, 0.924], ["Sm", 0.708, 0.1225, 0.8063], ["N", 0.7289, 0.2338, 0.9713], ["Sm", 0.3752, 0.3377, 0.6855], ["Sm", 0.1631, 0.0118, 0.6865], ["O", 0.4788, 0.6721, 0.7722]]}, "definitions": "The barrier for holes is the channel's valence edge less the insulator's, and that for electrons is the insulator's conduction edge less the channel's. By our own rule, the glass's valence edge passes over one filled level for every 20 anions, which in oxides usually puts it 0.2 to 0.7 eV under the highest, and with nitrogen can put it further. Its conduction edge passes over up to as many empty levels that are spread over fewer than ten atoms.", "run_times": ["r²SCAN and HSE06 on the channel's crystal in our DFT code (8 atoms): 8 s on 16 vCPUs (Intel Xeon).", "melt, quench and vibrations of the glass with PET-MAD, 6 runs (98 atoms): 1,745 to 1,805 s each on 4 vCPUs (AMD EPYC).", "r²SCAN relaxation of the glass in our DFT code, 6 runs (98 atoms): 233 to 670 s each on 16 vCPUs (Intel Xeon).", "levels of the glass in our DFT code, once with HSE06 and twice with dielectric-dependent PBE0, 6 runs (98 atoms): 422 to 755 s each on 16 vCPUs (Intel Xeon).", "melt and quench of the insulator on the channel with PET-MAD, 10 runs (265 atoms): 437 to 1,484 s each on 16 vCPUs (AMD EPYC, Intel Xeon).", "r²SCAN relaxation of the stack in our DFT code, 10 runs (361 atoms): 215 to 833 s each on 16 vCPUs (Intel Xeon)."]}